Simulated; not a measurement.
{"formula": "Cu2O3", "space_group": "Fdd2", "property": "electronic permittivity and Born charges", "method": {"name": "HSE06 perturbation theory, with the ions held, on the structure from r²SCAN", "program": "dft", "known_error": "In our tests of HSE06 on 19 crystals without moments, the electronic permittivity was typically 2% from the measured one, and at worst 35% too low."}, "notes": ["The indices and the reflectance, at normal incidence, hold well below the gap and above the vibrations, and the polarisability is by Clausius and Mossotti's relation. A single permittivity is a mean over directions, and the single index and the reflectance follow from the mean electronic permittivity. The principal indices are listed lowest first, and the birefringence is their spread.", "Tensors have x along a and y in the plane of a and b, and a Born tensor is that of the atom at its site's listed position, with a row for each direction of the field. An element's sites are numbered in the structure's order.", "The structure's stability wasn't tested in HSE06."], "caution": "Some of these results are doubtful; see the notes after them.", "values": {"electronic_permittivity": 8.85, "refractive_index": 2.97, "principal_refractive_indices": [2.486, 3.177, 3.205], "birefringence": 0.719, "reflectance_below_the_gap": 0.247, "electronic_polarisability_Å3_per_formula_unit": 8.46, "electronic_permittivity_tensor": [[10.3, 0, 0], [0, 10.1, 0], [0, 0, 6.18]], "born_charges_e": [{"site": "Cu", "mean": 2.16, "tensor": [[2.39, -0.49, 0.42], [-0.88, 2.46, 0.6], [0.05, 0.49, 1.62]]}, {"site": "O1", "mean": -1.22, "tensor": [[-1.64, 0.72, 0], [0.66, -0.82, 0], [0, 0, -1.21]]}, {"site": "O2", "mean": -1.55, "tensor": [[-1.57, -0.32, 0.62], [-0.24, -2.05, -0.12], [0.49, -0.14, -1.01]]}]}, "structure": {"cell": {"a": 9.577, "b": 11.875, "c": 3.446}, "sites": [["Cu", "16b", 0.1165, 0.2031, 0], ["O", "8a", 0, 0, 0.0763], ["O", "16b", 0.018, 0.3318, 0.1223]], "relaxed_in": "r²SCAN", "starting_structure": "a calculated one from the Alexandria database"}, "ground_state": {"method": "r²SCAN", "program": "dft", "energy_above_hull_meV_per_atom": 73, "magnetic_order": "none"}, "notes_on_the_results": {"notes": ["Where the gap without exact exchange is narrow or closed, as it is here, HSE06's electronic permittivity can be far off.", "The remaining notes are on the crystal's structure and ground state.", "In r²SCAN, a gap as narrow as this crystal's is often half the real one, or less."]}, "run_times": {"this_property": ["HSE06 single point (10 atoms, 81 k-points): 17 s on 16 vCPUs (Intel Xeon).", "HSE06 DFPT permittivity and Born charges with their ground state (10 atoms, 81 k-points, further k-points of its own for the field's response): 41 s on 16 vCPUs (AMD EPYC).", "Together these used 15 vCPU-minutes."]}}